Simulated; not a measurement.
{"formula": "Cs3AgSe2", "space_group": "R-3c", "property": "spin–orbit splittings at the band edges", "method": {"name": "r²SCAN with spin–orbit coupling", "program": "dft", "known_error": "In our tests on 11 semiconductors with no atom heavier than tellurium, r²SCAN's split-off energies were typically 5% under the measured ones (in Carrier and Wei, arXiv:cond-mat/0403409), while its gaps are usually too narrow, and its spin splittings have had only one test against measurement (Sakano et al., arXiv:1205.3005)."}, "notes": ["The bands, and so the gap, were made self-consistent with spin–orbit coupling, with no atom moved.", "The crystal has an inversion, which with time reversal keeps every level twofold, so no band's spins are split.", "The remaining notes are on the crystal's structure and ground state.", "r²SCAN+rVV10 puts Cu's and Ag's filled d levels too high, so such a compound's gap is typically 0.6 to 1.1 eV too narrow, and can close."], "structure": {"cell": {"a": 9.68, "c": 19.349}, "sites": [["Cs", "18e", 0.2811, 0, 0.25], ["Ag", "6b", 0, 0, 0], ["Se", "12c", 0, 0, 0.1266]], "relaxed_in": "r²SCAN+rVV10", "starting_structure": "a calculated one, made by putting other elements into a structure from the Materials Project or the Crystallography Open Database and relaxing it with the learned potential PET-OMat"}, "values": {"r²SCAN_gap_without_the_coupling_eV": 2.3, "r²SCAN_gap_with_the_coupling_eV": 2.22, "valence_top_at": "Γ", "conduction_bottom_at": "Γ", "valence_spin_splitting_meV": 0, "valence_spin_splitting_coefficient_α_eV_Å": 0, "conduction_spin_splitting_meV": 0, "conduction_spin_splitting_coefficient_α_eV_Å": 0}, "ground_state": {"method": "r²SCAN+rVV10", "program": "dft", "energy_above_hull_meV_per_atom": 0, "magnetic_order": "none"}, "notes_on_the_results": {"notes": ["Without the coupling, neither edge is a threefold level that lies clear of the other bands, so no split-off energy is given."]}, "run_times": {"this_property": ["r²SCAN single point, 2 runs (12 atoms): 13 s (80 k-points) and 14 s (3×3×3 k-mesh) on 4 vCPUs (Intel Xeon).", "r²SCAN single point with band energies (12 atoms, 3×3×3 k-mesh, bands at 35 k-points): 16 s on 16 vCPUs (Intel Xeon).", "r²SCAN single point with band energies (12 atoms, 3×3×3 k-mesh, bands at 3 k-points): 21 s on 4 vCPUs (Intel Xeon).", "r²SCAN+SOC single point with band energies (12 atoms, 3×3×3 k-mesh, with a search for the band edges over many further k-points): 18 s on 16 vCPUs (Intel Xeon).", "Together these used 12 vCPU-minutes."]}}